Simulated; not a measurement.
{"formula": "RuSb2", "space_group": "Pnnm", "property": "an insulator's quasiparticle gap, as photoemission measures it", "method": {"name": "G₀W₀, starting from the crystal as relaxed in r²SCAN", "program": "dft", "settings": {"start": "PBE"}, "in_general": "One step of many-body perturbation theory corrects a starting functional's band edges for screened exchange and correlation. Excitons, phonons and spin–orbit coupling, which usually lower absorption edges, are left out. Started from r²SCAN it averaged 0.1 eV above 24 simple solids' measured gaps, and started from HSE06 0.3, scattering by 0.2. From r²SCAN, shallow filled d levels left gaps too narrow, by 1.4 eV in CuCl and 0.5 in ZnO, probably partly because our basis is incomplete. The DFT code calculates the quasiparticle levels. Our own scripts extrapolate them in plane waves and k-points, interpolate the corrections onto the crystal's denser bands, and for heavy atoms may estimate spin–orbit coupling from its effect in r²SCAN."}, "structure": {"cell": {"a": 5.979, "b": 6.714, "c": 3.214}, "sites": [["Ru", "2a", 0, 0, 0], ["Sb", "4g", 0.1825, 0.3588, 0]], "relaxed_in": "r²SCAN", "starting_structure": "a measured one from the Crystallography Open Database"}, "values": {"band_gap_by_G₀W₀_from_PBE_in_eV": null, "least_direct_gap_by_G₀W₀_from_PBE_in_eV": null, "excess_of_the_least_direct_gap_over_the_band_gap_by_G₀W₀_from_PBE_in_eV": null}, "notes_on_the_results": {"notes": ["G₀W₀ from PBE: no result, since PBE leaves this crystal with no gap, or one under 0.1 eV, and so would screen it as a metal. It counts as no value, but on 108 k-points and with nothing extrapolated, the start's gap was 0.20 eV, and G₀W₀'s was 0.75. But the starting bands overlap, or nearly, between those points."]}, "run_times": {"this_calculation": ["G₀W₀@PBE quasiparticle energies with their ground state, 2 runs (6 atoms, 339 bands, 100 eV screening cutoff): 2.5 min (72 k-points) and 3.1 min (108 k-points) on 16 vCPUs (AMD EPYC)."]}}